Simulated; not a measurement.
{"formula": "InGaS3", "space_group": "C2/m", "property": "spin–orbit splittings at the band edges", "method": {"name": "r²SCAN with spin–orbit coupling", "program": "dft", "known_error": "In our tests on 11 semiconductors with no atom heavier than tellurium, r²SCAN's split-off energies were typically 5% under the measured ones (in Carrier and Wei, arXiv:cond-mat/0403409), while its gaps are usually too narrow, and its spin splittings have had only one test against measurement (Sakano et al., arXiv:1205.3005)."}, "notes": ["The bands, and so the gap, were made self-consistent with spin–orbit coupling, with no atom moved.", "The crystal has an inversion, which with time reversal keeps every level twofold, so no band's spins are split.", "Coordinates of k are in the reciprocal axes of the conventional cell.", "The remaining notes are on the crystal's structure and ground state.", "The gap in r²SCAN+rVV10 is typically 20 to 30% too narrow, by our tests."], "caution": "The crystal's structure or ground state is in some doubt; see the notes after the results.", "structure": {"cell": {"a": 12.713, "b": 3.675, "c": 9.932, "beta": 94.11}, "sites": [["In", "4i", 0.1536, 0, 0.3863], ["Ga", "4i", 0.4198, 0, 0.1947], ["S", "4i", 0.1445, 0, 0.906], ["S", "4i", 0.3552, 0, 0.421], ["S", "4i", 0.3988, 0, 0.7758]], "relaxed_in": "r²SCAN+rVV10", "starting_structure": "a calculated one from the Alexandria database"}, "values": {"r²SCAN_gap_without_the_coupling_eV": 1.7, "r²SCAN_gap_with_the_coupling_eV": 1.71, "valence_top_at": "near k = (0.06, 0.27, 0.13)", "conduction_bottom_at": "Γ", "valence_spin_splitting_meV": 0, "valence_spin_splitting_coefficient_α_eV_Å": 0, "conduction_spin_splitting_meV": 0, "conduction_spin_splitting_coefficient_α_eV_Å": 0}, "measured": ["Measured on InGaS3 (P61): band gap 2.73 eV (imaging spectroscopic ellipsometry)."], "ground_state": {"method": "r²SCAN+rVV10", "program": "dft", "energy_above_hull_meV_per_atom": 97, "magnetic_order": "none"}, "notes_on_the_results": {"notes": ["Without the coupling, neither edge is a threefold level that lies clear of the other bands, so no split-off energy is given.", "The remaining notes are on the crystal's structure and ground state.", "The crystal lies 97 meV per atom above another structure of this formula, one from the Materials Project in space group Cmc2_1."]}, "run_times": {"this_property": ["r²SCAN single point, 2 runs (10 atoms): 14 s (40 k-points) and 29 s (160 k-points) on 4 vCPUs (Intel Xeon).", "r²SCAN single point with band energies (10 atoms, 40 k-points, bands at 99 k-points): 8 s on 16 vCPUs (Intel Xeon).", "r²SCAN single point with band energies, 2 runs (10 atoms, 40 k-points): 13 s (bands at 14 k-points) and 20 s (bands at 15 k-points) on 4 vCPUs (Intel Xeon).", "r²SCAN+SOC single point with band energies (10 atoms, 40 k-points, with a search for the band edges over many further k-points): 15 s on 16 vCPUs (Intel Xeon).", "Together these used 11 vCPU-minutes."]}}